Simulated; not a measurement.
{"material": "amorphous SiO₂/largely crystalline HfO₂ with an oxide layer of Nd, at 3.6×10¹⁴ cations/cm²", "family": "thinner and thicker dipole layers between amorphous silica and largely crystalline hafnia", "design": {"dopant": "Nd", "codopant": null, "share": 50, "cations": 4}, "added_cations_1e14_per_cm2": {"Nd": 3.63}, "method": "Learned potentials made this structure. NEP89 quenched the two films, and PET-MAD relaxed them, and then, with every mass set to 25 u, melted the middle of the stack at 5000 K, held it at 3200 K for 4.5 ps, cooled it to 1400 K in 9 ps and then to 100 K, and relaxed it. r²SCAN in our DFT code at 500 eV (PAW, Γ point, dipole correction) then relaxed it for up to 12 steps, towards 0.12 eV/Å. Atoms tagged 0 stayed where the potentials put them, and those tagged 2 moved as one body. The undoped stacks' and crystalline oxides' values were calculated beforehand in our DFT code, with the same PAW files. A threshold shift is the vacuum step of a blank, which is the same stack with a layer of HfO₂, less this stack's. The learned potential is poor for open 4f shells, so it melted La in place of Nd, and only the DFT relaxation tells the two apart. There Nd is trivalent, with its 4f electrons held in the core, so their levels are left out of the gap. The blank's layer has as many cations as this one. What HSE06 adds to the blank is taken from a blank with eight. No cell was tested for whether bonds still join the silica to the hafnia.", "check_against_measurements": "At this dose the method failed its check. With La, Al and Y, mean shifts from the blank were 0.165 V off, where predicting no shift gives 0.166, though the three came out in the measured order. From the stack with no layer, which wasn't the check's zero, they were 0.05 V off. The measured values were interpolated or scaled from other doses, and the other elements and quantities are unchecked at this one. No measured shift was compared for Nd.", "limits": "There is no silicon channel, gate metal or fixed charge, and the layer was put at the interface by hand. The potentials have no explicit long-range electrostatics. PET-MAD's energies favour large dipoles more than r²SCAN's do, so it probably exaggerates differences between layers. The slab's free faces can set its gap. The melt's height is fixed by an assumed volume for each oxide, which the added thickness mostly repeats.", "note": "This is one small glass. Its step scatters from glass to glass by 0.6 to 1.2 V, depending on the layer, so only the mean of many is a prediction. A state's shares are as our DFT code divides it among the atoms, and another division would give other shares.", "caution": "Some of these results are doubtful; see the notes after them.", "zero_of_the_shifts": "The blank only adds HfO₂ to HfO₂, which should shift nothing, yet its vacuum step lies 0.21 ± 0.05 V from that of the stack with no layer, for an unknown cause. So the zero of these shifts is unsure by about that much, and those from the blank were mostly more negative than the measured ones.", "threshold_shift_of_all_cells_V": {"mean": -0.3, "standard_error": 0.073, "cells": 127, "mean_from_the_stack_with_no_layer": -0.086}, "r2SCAN": {"vacuum_step_hafnia_less_silica_eV": -1.161, "slab_gap_eV": 4.328, "highest_filled_state_shares": {"O": 0.94, "Si": 0.03, "Hf": 0.01, "Nd": 0.01}, "lowest_empty_state_shares": {"O": 0.39, "Si": 0.0, "Hf": 0.61, "Nd": 0.0}, "threshold_shift_V": -0.252, "largest_force_left_eV_per_angstrom": 0.067, "dopants": {"Nd": {"effective_coordination_number": 5.22, "oxygen_bond_angstrom": 2.358, "share_of_its_oxygens_on_Si": 0.55, "share_of_its_oxygens_on_Hf": 0.64}}, "Si_O_Si_bridges": 43, "oxygens_on_one_Si": 10, "O_O_bonds": 0}, "structure_from_the_learned_potentials": {"cell_angstrom": [10.5, 10.5, 28.0], "elements": "O O O O O Si Si Si Si O Si Si O O O O O O O O Si Si O O Si Si O O O O Si O O Si Si O O Si O O Si Si Si Si O Si O O O O O O Si Si O O O Si O O O O O Si O O O O O Si O O Hf O Hf Hf Hf Hf O O O O O O O O O O O Hf O O O O O O O O O O O O O O Hf Hf Hf O O O O O Hf Hf Hf O O O O O Hf Hf Hf Hf Hf Hf O Hf O Hf Hf O O O O O Hf Hf O O Hf O O O O Nd O Nd O O O O Nd Nd", "tags": "0110100111100100111001010110001111000011111110111000011100000000001110012211112111212112212221211212122112122121212112121221222211221111212221121111111111", "positions_angstrom": [[1.5, 6.109, 8.774], [3.177, 2.743, 15.166], [9.182, 4.766, 16.619], [9.453, 1.032, 5.447], [10.267, 9.293, 12.436], [4.208, 8.184, 6.452], [9.647, 2.476, 6.242], [3.753, 5.597, 14.97], [9.538, 8.145, 11.56], [5.689, 10.197, 11.397], [7.986, 4.852, 9.606], [3.072, 6.487, 8.64], [7.533, 4.379, 8.143], [0.519, 3.341, 14.778], [8.498, 3.562, 5.828], [2.8, 2.696, 7.766], [2.123, 1.577, 10.056], [2.076, 2.95, 12.598], [5.676, 7.689, 11.586], [9.347, 2.106, 7.805], [7.524, 4.675, 6.557], [2.082, 3.407, 14.227], [7.769, 8.031, 7.886], [3.766, 5.361, 16.605], [6.704, 9.218, 7.915], [0.008, 6.718, 9.102], [1.322, 1.499, 16.989], [3.265, 4.152, 5.682], [8.193, 6.123, 6.172], [9.105, 8.671, 5.646], [2.467, 1.654, 11.681], [7.042, 6.39, 14.102], [8.964, 0.912, 9.948], [8.052, 1.989, 10.815], [9.963, 10.041, 5.958], [0.976, 9.902, 5.439], [5.645, 8.907, 6.73], [2.952, 1.328, 8.63], [6.494, 1.86, 10.274], [7.379, 3.887, 13.7], [5.383, 6.21, 10.894], [6.503, 8.883, 10.845], [0.943, 9.819, 13.442], [6.268, 5.038, 13.593], [9.412, 5.616, 9.536], [2.338, 2.895, 6.209], [8.354, 1.651, 12.326], [3.95, 6.431, 10.1], [6.723, 5.798, 10.062], [3.351, 7.867, 7.805], [0.69, 3.065, 6.077], [9.98, 10.101, 7.58], [4.397, 5.188, 6.32], [5.173, 0.978, 10.456], [5.982, 8.938, 9.322], [5.413, 5.237, 12.185], [5.934, 4.643, 6.117], [2.359, 10.478, 6.054], [3.961, 5.355, 7.888], [3.424, 9.337, 5.632], [2.252, 0.192, 7.686], [2.692, 1.472, 5.459], [4.458, 0.77, 8.894], [8.807, 7.499, 6.779], [10.143, 7.243, 7.642], [4.354, 6.725, 5.705], [10.485, 7.878, 10.226], [8.321, 3.588, 10.559], [4.107, 1.579, 11.534], [9.003, 0.622, 8.362], [7.481, 0.161, 7.932], [4.31, 7.096, 14.889], [3.812, 4.972, 22.132], [4.962, 3.222, 22.557], [8.042, 8.544, 18.425], [8.036, 7.871, 15.068], [5.266, 6.776, 17.351], [10.487, 6.666, 16.974], [10.212, 3.231, 22.561], [4.21, 0.914, 17.581], [3.787, 3.352, 18.383], [1.305, 3.291, 18.872], [2.52, 3.229, 22.508], [9.189, 3.178, 18.559], [5.283, 4.973, 20.743], [1.21, 8.403, 16.934], [0.176, 10.441, 14.763], [5.282, 8.474, 20.741], [10.209, 10.23, 22.556], [5.511, 10.149, 16.858], [7.767, 10.229, 22.507], [7.809, 8.478, 20.549], [5.283, 1.476, 20.738], [9.363, 1.493, 16.636], [2.517, 10.226, 22.504], [1.644, 10.198, 18.818], [1.307, 6.721, 18.89], [2.561, 1.481, 20.549], [1.202, 5.028, 16.953], [2.56, 8.48, 20.544], [9.299, 10.271, 18.585], [4.959, 10.225, 22.554], [4.957, 6.723, 22.556], [3.85, 6.621, 18.778], [8.022, 1.488, 18.348], [1.148, 10.231, 21.031], [2.633, 1.64, 18.475], [7.81, 4.977, 20.552], [10.208, 6.727, 22.557], [9.16, 8.733, 16.651], [7.766, 6.731, 22.507], [5.026, 4.625, 14.563], [6.401, 3.225, 21.031], [0.166, 10.273, 16.976], [1.151, 3.231, 21.033], [6.703, 8.241, 16.685], [6.439, 5.146, 16.98], [7.812, 1.48, 20.55], [9.804, 6.839, 15.074], [7.769, 3.228, 22.508], [2.632, 4.988, 18.416], [3.81, 8.474, 22.13], [9.06, 8.478, 22.135], [7.915, 4.86, 18.322], [6.397, 6.725, 21.032], [9.063, 4.977, 22.136], [2.516, 6.73, 22.5], [3.815, 1.475, 22.132], [4.19, 8.647, 17.346], [0.071, 3.237, 17.034], [6.398, 10.226, 21.031], [0.032, 8.48, 20.745], [7.72, 9.419, 14.053], [9.076, 6.712, 18.394], [6.836, 1.27, 16.65], [6.702, 3.148, 18.824], [9.064, 1.48, 22.136], [2.558, 8.33, 18.458], [0.033, 1.484, 20.745], [2.561, 4.975, 20.547], [1.146, 6.729, 21.028], [9.304, 6.774, 12.333], [8.083, 8.771, 11.032], [0.032, 4.979, 20.743], [2.05, 8.739, 13.826], [4.229, 8.99, 13.519], [5.106, 10.342, 14.973], [8.34, 1.03, 14.439], [6.677, 10.141, 18.78], [1.855, 0.392, 12.499], [6.598, 6.857, 18.915], [2.436, 5.071, 14.186], [5.142, 3.065, 16.52], [9.455, 4.985, 13.73]]}, "structure_after_r2SCAN": {"cell_angstrom": [10.5, 10.5, 28.0], "elements": "O O O O O Si Si Si Si O Si Si O O O O O O O O Si Si O O Si Si O O O O Si O O Si Si O O Si O O Si Si Si Si O Si O O O O O O Si Si O O O Si O O O O O Si O O O O O Si O O Hf O Hf Hf Hf Hf O O O O O O O O O O O Hf O O O O O O O O O O O O O O Hf Hf Hf O O O O O Hf Hf Hf O O O O O Hf Hf Hf Hf Hf Hf O Hf O Hf Hf O O O O O Hf Hf O O Hf O O O O Nd O Nd O O O O Nd Nd", "tags": "0110100111100100111001010110001111000011111110111000011100000000001110012211112111212112212221211212122112122121212112121221222211221111212221121111111111", "positions_angstrom": [[1.5, 6.109, 8.774], [2.689, 2.722, 14.995], [8.704, 4.681, 16.166], [9.453, 1.032, 5.447], [10.066, 9.215, 12.273], [4.208, 8.184, 6.452], [9.647, 2.476, 6.242], [3.366, 5.509, 14.562], [9.36, 8.047, 11.424], [5.534, 10.126, 11.36], [7.967, 4.89, 9.59], [3.072, 6.487, 8.64], [7.533, 4.379, 8.143], [0.086, 3.317, 14.439], [8.498, 3.562, 5.828], [2.8, 2.696, 7.766], [2.041, 1.488, 9.984], [1.78, 2.812, 12.403], [5.61, 7.626, 11.565], [9.347, 2.106, 7.805], [7.524, 4.675, 6.557], [1.666, 3.36, 13.971], [7.769, 8.031, 7.886], [3.308, 5.338, 16.192], [6.704, 9.218, 7.915], [0.006, 6.675, 9.078], [0.824, 1.45, 16.598], [3.265, 4.152, 5.682], [8.193, 6.123, 6.172], [9.105, 8.671, 5.646], [2.343, 1.537, 11.595], [6.774, 6.073, 13.869], [8.948, 0.95, 9.938], [8.059, 2.02, 10.822], [9.963, 10.041, 5.958], [0.976, 9.902, 5.439], [5.645, 8.907, 6.73], [2.952, 1.328, 8.63], [6.476, 1.805, 10.388], [6.942, 3.536, 13.604], [5.35, 6.177, 10.807], [6.404, 8.844, 10.808], [0.701, 9.737, 13.294], [5.93, 4.757, 13.398], [9.432, 5.544, 9.466], [2.338, 2.895, 6.209], [8.526, 1.777, 12.304], [3.904, 6.461, 10.082], [6.716, 5.876, 9.98], [3.351, 7.867, 7.805], [0.69, 3.065, 6.077], [9.98, 10.101, 7.58], [4.397, 5.188, 6.32], [5.116, 0.966, 10.471], [5.899, 8.912, 9.276], [5.272, 5.023, 11.915], [5.934, 4.643, 6.117], [2.359, 10.478, 6.054], [3.961, 5.355, 7.888], [3.424, 9.337, 5.632], [2.252, 0.192, 7.686], [2.692, 1.472, 5.459], [4.458, 0.77, 8.894], [8.807, 7.499, 6.779], [10.143, 7.243, 7.642], [4.354, 6.725, 5.705], [10.442, 7.816, 10.199], [8.216, 3.646, 10.592], [3.994, 1.552, 11.503], [9.003, 0.622, 8.362], [7.481, 0.161, 7.932], [4.017, 6.964, 14.41], [3.303, 4.912, 21.674], [4.453, 3.161, 22.099], [7.548, 8.491, 17.974], [7.624, 7.768, 14.652], [4.795, 6.735, 16.91], [10.053, 6.6, 16.576], [9.703, 3.171, 22.103], [3.74, 0.877, 17.119], [3.316, 3.306, 18.002], [0.823, 3.243, 18.43], [2.011, 3.169, 22.05], [8.698, 3.124, 18.145], [4.774, 4.912, 20.285], [0.72, 8.34, 16.533], [-0.165, 10.429, 14.496], [4.773, 8.414, 20.282], [9.7, 10.17, 22.098], [5.029, 10.092, 16.42], [7.258, 10.168, 22.048], [7.3, 8.418, 20.091], [4.774, 1.415, 20.28], [8.876, 1.426, 16.238], [2.008, 10.166, 22.045], [1.171, 10.142, 18.37], [0.828, 6.658, 18.449], [2.052, 1.421, 20.09], [0.736, 4.966, 16.525], [2.051, 8.419, 20.086], [8.801, 10.21, 18.198], [4.45, 10.164, 22.095], [4.448, 6.662, 22.098], [3.373, 6.583, 18.349], [7.534, 1.43, 17.919], [0.639, 10.17, 20.572], [2.172, 1.597, 18.027], [7.302, 4.916, 20.093], [9.699, 6.667, 22.099], [8.658, 8.742, 16.206], [7.256, 6.671, 22.048], [4.579, 4.435, 14.227], [5.892, 3.165, 20.573], [-0.288, 10.21, 16.616], [0.642, 3.171, 20.574], [6.233, 8.175, 16.23], [5.949, 5.072, 16.571], [7.303, 1.42, 20.092], [9.395, 6.773, 14.708], [7.26, 3.168, 22.05], [2.17, 4.938, 17.979], [3.301, 8.414, 21.671], [8.551, 8.417, 21.676], [7.437, 4.803, 17.872], [5.888, 6.664, 20.574], [8.554, 4.917, 21.677], [2.007, 6.669, 22.041], [3.306, 1.414, 21.674], [3.709, 8.596, 16.893], [-0.397, 3.168, 16.638], [5.89, 10.166, 20.573], [-0.477, 8.419, 20.286], [7.367, 9.274, 13.567], [8.578, 6.658, 17.927], [6.346, 1.235, 16.208], [6.2, 3.075, 18.363], [8.555, 1.42, 21.677], [2.09, 8.268, 18.016], [-0.476, 1.423, 20.287], [2.052, 4.914, 20.088], [0.637, 6.668, 20.57], [8.975, 6.664, 12.106], [7.988, 8.76, 10.818], [-0.478, 4.918, 20.284], [1.734, 8.622, 13.755], [3.831, 8.895, 13.126], [4.753, 10.25, 14.521], [7.847, 0.896, 14.19], [6.173, 10.082, 18.32], [1.799, 0.207, 12.375], [6.11, 6.815, 18.467], [2.035, 5.004, 13.802], [4.706, 3.01, 16.213], [8.97, 4.822, 13.523]]}, "notes_on_the_results": {"known_limit": "Where our DFT code holds a lanthanide's 4f shell in the core, it uses pslibrary's PAW files with an added f projector. That projector was set by agreement with VASP, so a repeat in VASP isn't wholly independent. "}, "run_times": ["melt and quench of 2 cells with the learned potential PET-MAD, 64 runs (154 atoms): 2,499 to 5,071 s each on 4 vCPUs (AMD EPYC, Intel Xeon).", "r²SCAN relaxation in our DFT code, 127 runs (154 atoms): 107 to 627 s each on 16 vCPUs (AMD EPYC, Intel Xeon).", "HSE06 single point in our DFT code, 4 runs (154 atoms): 523 to 857 s each on 16 vCPUs (AMD EPYC, Intel Xeon)."]}